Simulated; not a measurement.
{"formula": "Sr2RuRhSi2", "space_group": "P-4m2", "property": "electron–phonon coupling and superconductivity", "method": {"name": "An attempt at harmonic phonons and their coupling to the electrons by linear response in r²SCAN, without spin–orbit coupling, and then at the isotropic Eliashberg equations, with an assumed μ* of 0.13, the conventional value (arXiv:cond-mat/9604124), which we take at the phonons' root mean square energy", "program": "dft", "known_error": "In our tests on 39 superconductors it gave 0.3 to 5.5 times the measured transition temperature, and typically 1.3 times, on 20 its λ was typically 1.5 times the value inferred from experiment, and a few metals that hardly superconduct, or don't, got transitions of up to 12 K."}, "caution": "Some of these results are doubtful; see the notes after them.", "values": {"electron_phonon_coupling_lambda": null, "superconducting_temperature_K": null}, "structure": {"cell": {"a": 4.175, "c": 8.55}, "sites": [["Sr", "2g", 0, 0.5, 0.2993], ["Ru", "1a", 0, 0, 0], ["Rh", "1b", 0.5, 0.5, 0], ["Si", "2g", 0, 0.5, 0.8684]], "relaxed_in": "r²SCAN", "starting_structure": "a calculated one from the Open Quantum Materials Database"}, "ground_state": {"method": "r²SCAN", "program": "dft", "energy_above_hull_meV_per_atom": 0, "magnetic_order": "ferromagnetic"}, "notes_on_the_results": {"notes": ["No value is given. The ground state has moments, which a run in PBEsol didn't keep, and this calculation is of the crystal without them.", "The run's numbers follow all the same. They may be far off.", "The DFT code relaxed the crystal again in r²SCAN, where its volume is 0.7% larger. Linear response gave its harmonic phonons and their coupling to the electrons, on a mesh that stands for a supercell 12 Å wide. The electrons' smearing of 0.4 eV, with which the phonons were calculated, can hide a weak charge-density wave. For the sums over the Fermi surface, the phonons and their coupling were interpolated onto a much denser mesh.", "Coupling: λ = 0.35, with 0.84 states per eV per atom at r²SCAN's Fermi level. The density of states is averaged over much less than 0.1 eV, and a mean over that range differs from it. The phonons that couple have a logarithmic mean of 15.0 meV and a root mean square of 23.5 meV, so λ⟨ω²⟩ = 195 meV². That product goes inversely as the mass of the atoms that move, so it weighs light atoms most, and compares the strength of scattering only between crystals of like masses. The highest phonon is 49.1 meV.", "Phonons under 14.8 meV give half of λ. By wavevector, the 40% of the zone that couples most strongly gives half. The three lowest of the 18 branches give 31%. By the atoms that move, Sr gives 0.14, Ru gives 0.06, Rh gives 0.06 and Si gives 0.09.", "Transition: the isotropic Eliashberg equations give none down to 0.1 K with an assumed repulsion of μ* = 0.13, and 0.25 K with 0.10. The anisotropic equations, which let the gap vary over the Fermi surface as it can in a clean crystal, and follow the density of states away from the Fermi level, give 0.13 K.", "The coupling makes the electrons 1 + λ = 1.35 times as heavy, and with that their heat capacity over the temperature is γ = 16.14 mJ/(mol K²) per formula unit. The bands alone give a plasma energy of E = 3.2 eV and a Fermi speed of v = 0.35 × 10⁶ m/s, in the mean over directions. With no isotropic transition, no gap, penetration depth or coherence length is given.", "With an eighth of the points on the mesh for the Fermi surface, λ comes out 4% higher. The full mesh's density of states is within 3% of the converged one. The phonons' own mesh wasn't refined. At q = (0, 0, 0.5), q = (0.5, 0, 0.5) and q = (0.5, 0.5, 0.5) in the reciprocal axes of the cell that is given, where a distortion would double the primitive cell, the phonons are merely interpolated, so an instability there could be missed.", "The Fermi level lies on a narrow peak, where the density of states is 48% above its mean over about 0.2 eV either way. The smeared phonons don't feel that peak, and scattering would wash it out, so λ may be too high.", "The remaining notes are on the crystal's structure and ground state.", "DFT often gives a metal weak moments that the real one lacks, so this one's may not be real."]}, "run_times": {"this_property": ["r²SCAN single point (6 atoms, 64 k-points): 6 s on 4 vCPUs (Intel Xeon).", "r²SCAN relaxation (6 atoms, 294 k-points, 6 steps): 19 s on 4 vCPUs (Intel Xeon).", "r²SCAN relaxation (6 atoms, 576 k-points, 4 steps): 14 s on 16 vCPUs (Intel Xeon).", "r²SCAN DFPT electron–phonon coupling with its ground state, Boltzmann resistivity and Eliashberg equations (6 atoms, 216 k-points, 8-point q-mesh, 4,096-point fine k- and q-mesh): 27 min on 16 vCPUs (Intel Xeon).", "Together these used 7.3 vCPU-hours."]}}